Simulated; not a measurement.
{"formula": "CoTeSe2", "space_group": "C2/m", "property": "relaxed structure and formation energy", "method": {"name": "r²SCAN", "program": "dft", "known_error": "On compounds other than oxides and halides in our tests, it missed measured formation enthalpies by 0.06 eV per atom and volumes by 1.6% on average. Its competing phases and elements may have used any of our builds. Put on one zero, their energies agreed within 0.13 meV per atom in nine of ten, but about one magnetic run in fifty ended in another state."}, "notes": ["A learned potential took the relaxation's first steps, and DFT finished it. No distortion of lower symmetry was looked for, except any that an order of spins or orbitals brings, so the crystal may be unstable against one.", "The values with spin–orbit coupling rest on a further run, with no atom moved. All the others leave it out.", "The hull is built from a list of measured and predicted phases of these elements, in the same method. Most of those were relaxed by a learned potential and then loosely by DFT, which in a few left the potential's cell as it was.", "In our tests the cohesive energies of 22 transition metals missed by 0.4 eV per atom on average, and a compound carries its elements' errors in proportion.", "The states at the Fermi level are averaged over about 0.1 eV.", "Our list of phases has no other structure of this formula, so none was compared."], "structure": {"cell": {"a": 6.164, "b": 3.584, "c": 8.247, "beta": 105.13}, "sites": [["Co", "2a", 0, 0, 0], ["Te", "2d", 0, 0.5, 0.5], ["Se", "4i", 0.3863, 0, 0.1505]], "relaxed_in": "r²SCAN", "before_relaxation": {"source": "a calculated one from the Alexandria database", "space_group": "C2/m", "cell": {"a": 6.194, "b": 3.609, "c": 8.294, "beta": 105.3}, "sites": [["Co", "2a", 0, 0, 0], ["Te", "2d", 0, 0.5, 0.5], ["Se", "4i", 0.3865, 0, 0.1484]]}}, "values": {"formation_energy_eV_per_atom": -0.152, "energy_above_hull_meV_per_atom": 100, "cohesive_energy_eV_per_atom": 3.16, "band_gap_eV": 0.0, "states_at_fermi_level_per_eV_per_atom": 0.39, "unenhanced_sommerfeld_coefficient_mJ_per_K2_per_mol_of_atoms": 0.92, "density_g_per_cm3": 6.51, "volume_Å3_per_atom": 21.98, "magnetic_order": "none", "formation_energy_with_spin_orbit_eV_per_atom": -0.156, "band_gap_with_spin_orbit_eV": 0.0, "states_at_fermi_level_with_spin_orbit_per_eV_per_atom": 0.38, "dimensions_of_bonding": 3, "is_polar": false, "nearest_neighbours_Å": {"Co–Se": 2.38, "Te–Se": 2.78}, "neighbours": {"Co": "6 Se (2 at 2.38 and 4 at 2.39 Å) [CoSe₆ octahedron, angles 83 to 97°]", "Te": "2 Se at 2.78 Å (180° apart)", "Se": "3 Co (1 at 2.38 and 2 at 2.39 Å) and 1 Te at 2.78 Å"}, "shortest_distances_of_other_pairs_Å": {"Co–Co": 3.56}, "lowest_mixture_of_other_formulas": [{"formula": "CoSe2", "space_group": "Pnnm", "share_of_atoms": 0.75, "formation_energy_eV_per_atom": -0.335, "structure_is_from": "the Materials Project"}, {"formula": "Te", "share_of_atoms": 0.25}], "energy_above_that_mixture_meV_per_atom": 100}, "notes_on_the_results": {"notes": ["Through its 6 Se, Co shares edges with 6 Co. That count leaves out Te.", "The formation energy is relative to ferromagnetic fcc Co (lower in r²SCAN than its usual form), trigonal Te and trigonal Se.", "No lower state came from starting with parallel or opposed spins. The first, coarse run had moments, which died in the relaxation."]}, "run_times": {"relaxation_and_ground_state": ["The learned potential PET-OMat, first guess at the structure, which DFT may not use (4 atoms): 10 s on 4 vCPUs (AMD EPYC).", "r²SCAN single point, 13 runs: from 6 s (4 atoms, 120 k-points, spin-polarised) to 24 s (4 atoms, 392 k-points, spin-polarised, light settings) on 4 vCPUs, summing to 3.2 min.", "r²SCAN single point, 3 runs (8 atoms, spin-polarised, light settings): from 11 s (196 k-points) to 25 s (200 k-points) on 16 vCPUs, summing to 49 s.", "r²SCAN relaxation, 3 runs (4 atoms): from 22 s (484 k-points, spin-polarised, 9 steps) to 54 s (2,527 k-points, 8 steps) on 16 vCPUs (AMD EPYC), summing to 99 s.", "r²SCAN single point with band energies (4 atoms, 540 k-points, bands at 624 k-points): 15 s on 16 vCPUs (AMD EPYC).", "r²SCAN single point with density of states (4 atoms, 1,734 k-points): 15 s on 16 vCPUs (AMD EPYC).", "r²SCAN+SOC single point with density of states (4 atoms, 1,734 k-points): 42 s on 16 vCPUs (AMD EPYC).", "Together these used 72 vCPU-minutes."]}}